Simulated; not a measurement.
{"formula": "VC", "space_group": "Fm-3m", "property": "orbital make-up of the electronic states", "method": {"name": "r²SCAN, with Löwdin's projections of the states", "program": "our DFT code", "known_error": "In our tests on 61 crystals, our DFT code and VASP agreed within 0.05 eV on a centre and 1 point on a share nine times in ten, but another choice of orbitals often changes a share by 10 to 60% of itself, and typically moves a centre by 0.1 eV, or by 0.3 for an early metal's d and 0.7 for a metal's p."}, "notes": ["Our DFT code projects the states on free atoms' orbitals, made orthogonal by Löwdin's method, and our own script averages over energy, so counts and shares are approximate.", "A shell's centre is the mean energy of the middle 80% of its filled states, over all its element's atoms, and its marks are the means around their 10% and 90% points. Its count includes its share of the bonds, so a formally empty shell has one too.", "Energies are from the Fermi level, and states are counted down to −17 eV. A shell may have gaps between its marks, so its centre is a mean and needn't be a level. Weight in a distant band can pull a mark far out, and the centre too.", "Densities of states are of both spins, and are converged to about 5%, except beside narrow peaks and in dips. Those at the Fermi level are averaged over about 0.1 eV, so beside a steep edge they take in its tail.", "The rest of the states lies in shells that aren't named, such as most elements' outer s, or in no orbital, as between the atoms. Most metals' empty p shells aren't projected on, so their neighbours' counts and shares take in part of that weight."], "structure": {"cell": {"a": 4.144}, "sites": [["V", "4a", 0, 0, 0], ["C", "4b", 0.5, 0.5, 0.5]], "relaxed_in": "r²SCAN", "starting_structure": "a calculated one from the Alexandria database"}, "values": {"filled_shells": {"V 3d": {"electrons_per_atom": 3.8, "centre_eV": -3.84, "lower_mark_eV": null, "upper_mark_eV": -0.5}, "C 2p": {"electrons_per_atom": 3.3, "centre_eV": -4.61, "lower_mark_eV": -6.6, "upper_mark_eV": -2.1}}, "states_at_the_fermi_level_per_eV_per_atom": 0.54, "mean_states_per_eV_per_atom_in_ranges_from_the_fermi_level": {"−1.5 to 0 eV": 0.33, "−0.3 to 0 eV": 0.5, "0 to 0.3 eV": 0.59, "0 to 1.5 eV": 0.97}, "shares_at_the_fermi_level_percent": {"V 3d": 85, "C 2p": 12, "the rest": 2}, "states_at_the_fermi_level_per_eV_per_atom_of_its_element": {"V 3d": 0.92, "C 2p": 0.13}}, "ground_state": {"method": "r²SCAN", "program": "our DFT code", "energy_above_hull_meV_per_atom": 72, "magnetic_order": "none"}, "notes_on_the_results": {"notes": ["Part of V 3d lies far down, among the s bands, which pull its lower mark down to −8.6 eV, so that isn't given as a value.", "Within 1.5 eV of the Fermi level the density of states, per eV and atom and averaged over about 0.1 eV, is highest (1.63) at +1.15 eV. It stays above half of that from +0.63 to +1.48 eV. Within 1.5 eV of the Fermi level it is lowest (0.13) at the lower end of that range."]}, "run_times": {"this_property": ["Our DFT code, r²SCAN single point with density of states (2 atoms, 15×15×15 k-mesh, 27×27×27 k-mesh for the density of states): 5 s on 4 vCPUs (AMD EPYC)."]}}